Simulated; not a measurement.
{"formula": "Zr4NiCu", "space_group": "Cmmm", "property": "relaxed structure and formation energy", "method": {"name": "r²SCAN", "program": "dft", "known_error": "On magnetic metals in our tests, it missed measured formation enthalpies by 0.08 eV per atom and volumes by 2% on average. Its competing phases and elements may have used any of our builds. Put on one zero, their energies agreed within 0.13 meV per atom in nine of ten, but about one magnetic run in fifty ended in another state."}, "notes": ["A learned potential took the relaxation's first steps, and DFT finished it. No distortion of lower symmetry was looked for, except any that an order of spins or orbitals brings, so the crystal may be unstable against one.", "The hull is built from a list of measured and predicted phases of these elements, in the same method. Most of those were relaxed by a learned potential and then loosely by DFT, which in a few left the potential's cell as it was.", "In our tests the cohesive energies of 22 transition metals missed by 0.4 eV per atom on average, and a compound carries its elements' errors in proportion.", "The states at the Fermi level are averaged over about 0.1 eV.", "A label such as Zr1 counts that element's sites, in the structure's order.", "The formation energy is relative to ω-Zr (lower in r²SCAN than its usual form), ferromagnetic fcc Ni and fcc Cu.", "r²SCAN can give a metal moments that are too large, or that the real one lacks, and can choose the wrong order."], "values": {"formation_energy_eV_per_atom": -0.18, "energy_above_hull_meV_per_atom": 37, "cohesive_energy_eV_per_atom": 5.4, "band_gap_eV": 0.0, "states_at_fermi_level_per_eV_per_atom": 0.56, "unenhanced_sommerfeld_coefficient_mJ_per_K2_per_mol_of_atoms": 1.32, "density_g_per_cm3": 7.13, "volume_Å3_per_atom": 18.92, "magnetic_order": "antiferromagnetic", "kind_of_order_is_decided_in_this_method": true, "net_moment_μB_per_formula_unit": 0.0, "dimensions_of_bonding": 3, "is_polar": false, "nearest_neighbours_Å": {"Zr–Cu": 2.82, "Zr–Ni": 2.82}, "neighbours": {"Zr1": "2 Ni at 2.82 Å, 2 Cu at 2.82 Å and 9 Zr (4 at 3.13, 4 at 3.21 and 1 at 3.34 Å)", "Zr2": "2 Cu at 2.82 Å, 2 Ni at 2.82 Å and 9 Zr at 3.12 to 3.35 Å", "Ni": "8 Zr at 2.82 Å and 4 Cu at 3.21 Å", "Cu": "8 Zr at 2.82 Å and 4 Ni at 3.21 Å"}, "lowest_mixture_of_other_formulas": [{"formula": "Zr2Cu", "space_group": "I4/mmm", "share_of_atoms": 0.5, "formation_energy_eV_per_atom": -0.128, "structure_is_from": "the Materials Project"}, {"formula": "Zr2Ni", "space_group": "I4/mcm", "share_of_atoms": 0.5, "formation_energy_eV_per_atom": -0.305, "structure_is_from": "the Materials Project"}], "energy_above_that_mixture_meV_per_atom": 37}, "structure": {"cell": {"a": 4.543, "b": 10.995, "c": 4.545}, "sites": [["Zr", "4i", 0, 0.3481, 0], ["Zr", "4j", 0, 0.1524, 0.5], ["Ni", "2a", 0, 0, 0], ["Cu", "2c", 0.5, 0, 0.5]], "relaxed_in": "r²SCAN", "before_relaxation": {"source": "a calculated one from the Open Quantum Materials Database", "space_group": "Cmmm", "cell": {"a": 4.55, "b": 11.062, "c": 4.55}, "sites": [["Zr", "4i", 0, 0.3478, 0], ["Zr", "4j", 0, 0.1533, 0.5], ["Ni", "2a", 0, 0, 0], ["Cu", "2c", 0.5, 0, 0.5]]}}, "notes_on_the_results": {"notes": ["Another structure of this formula, one from Alexandria in space group P4/mcc, lies 30 meV per atom below the crystal. That structure has a formation energy of −0.210 eV per atom and 18.6 Å³ per atom, and is listed with 12 atoms in its primitive cell. On its own mesh of k-points, that structure's gap is zero in r²SCAN."]}, "run_times": {"relaxation_and_ground_state": ["The learned potential PET-OMat, first guess at the structure, which DFT may not use (6 atoms): 9 s on 4 vCPUs (AMD EPYC).", "r²SCAN single point, 6 runs: from 15 s (6 atoms, 288 k-points, light settings) to 43 s (12 atoms, 144 k-points, spin-polarised, light settings) on 4 vCPUs (Intel Xeon), summing to 3.0 min.", "r²SCAN single point, 5 runs (spin-polarised): from 14 s (12 atoms, 144 k-points, light settings) to 38 s (12 atoms, 432 k-points) on 16 vCPUs, summing to 1.7 min.", "r²SCAN relaxation (6 atoms, 320 k-points, spin-polarised, 5 steps): 25 s on 16 vCPUs (Intel Xeon).", "r²SCAN single point with band energies (12 atoms, 432 k-points, bands at 193 k-points, spin-polarised): 75 s on 16 vCPUs (Intel Xeon).", "Together these used 67 vCPU-minutes."]}}